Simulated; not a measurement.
{"formula": "TlV(SO4)2", "space_group": "R-3", "property": "band gap", "method": {"name": "HSE06, without phonons or spin–orbit coupling, but for the values that name the coupling", "program": "dft", "known_error": "In our tests on seven magnetic oxides of Ti or V, HSE06's gap was 0.9 to 2.2 eV wider than the measured one."}, "notes": ["The least direct gap is taken within one spin.", "Excitations within a partly filled d shell can absorb light far below this gap.", "That is with the moments along c, and is only an estimate, since a magnet's band edges may be other states in the two methods.", "Coordinates of k are in the reciprocal axes of the conventional cell.", "The remaining notes are on the crystal's structure and ground state.", "r²SCAN+U can choose the wrong magnetic order, or give one to a crystal that really has none."], "caution": "The crystal's structure or ground state is in some doubt; see the notes after the results.", "structure": {"cell": {"a": 4.839, "c": 24.773}, "sites": [["Tl", "3a", 0, 0, 0], ["V", "3b", 0, 0, 0.5], ["S", "6c", 0, 0, 0.2345], ["O", "6c", 0, 0, 0.2933], ["O", "18f", 0.0289, 0.3949, 0.881]], "relaxed_in": "r²SCAN+U (U = 1 eV on V)", "starting_structure": "a calculated one from the Alexandria database"}, "values": {"band_gap_eV": 3.32, "gap_type": "indirect", "valence_top_at": "zone-boundary point k = (0, 0.5, 1)", "conduction_bottom_at": "zone-boundary point k = (0, 0, 1.5)", "least_direct_gap_eV": 3.48, "least_direct_gap_at": "zone-boundary point k = (0, 0.5, 1)", "band_gap_with_spin_orbit_eV": 3.32, "sizes_of_the_largest_moments_within_atomic_spheres_μB": {"V": 1.58}}, "ground_state": {"method": "r²SCAN+U", "program": "dft", "energy_above_hull_meV_per_atom": 0, "band_gap_eV": 1.65, "band_gap_with_spin_orbit_eV": 1.65, "magnetic_order": "ferromagnetic", "kind_of_order_is_decided_in_this_method": false}, "notes_on_the_results": {"notes": ["Both edges belong to the majority spin.", "Spin–orbit coupling doesn't change the gap in r²SCAN+U on this structure, and so is taken not to change HSE06's.", "The remaining notes are on the crystal's structure and ground state.", "The magnetic order is undecided, since the lowest states are too close to rank with confidence."]}, "run_times": {"this_property": ["HSE06 single point with band energies (12 atoms, 49 k-points, bands at 3 k-points, spin-polarised): 20 s on 16 vCPUs (AMD EPYC)."]}}